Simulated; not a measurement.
{"formula": "Y3Ag3TiSe8", "space_group": "R-3m", "property": "effective masses", "method": {"name": "r²SCAN+rVV10 without spin–orbit coupling or phonons, as the bare bands' conductivity masses, averaged over each edge's carriers at 300 K", "program": "The DFT code and BoltzTraP2 26.3.1"}, "notes": ["A carrier's mass is the harmonic mean over directions.", "The distance to the next band is the least at one k-point, among the states within 0.1 eV of the edge.", "Spin–orbit coupling splits a degenerate valence top, and can make the holes' density-of-states mass lighter.", "Coordinates of k are in the reciprocal axes of the conventional cell.", "The remaining notes are on the crystal's structure and ground state.", "r²SCAN+rVV10 puts Cu's and Ag's filled d levels too high, so such a compound's gap is typically 0.6 to 1.1 eV too narrow, and can close."], "caution": "Some of these results are doubtful; see the notes after them.", "values": {"electron_mass_mₑ": 1.8, "electron_masses_by_direction_mₑ": {"in the ab plane": 1.6, "along c": 2.9}, "electron_density_of_states_mass_mₑ": 4.3, "effective_density_of_conduction_states_at_300_K_per_cm3": 2.3e+20, "conduction_bottom_at": "zone-boundary point k = (0, 0.5, 1)", "distance_to_the_next_conduction_band_eV": 0.0, "hole_mass_mₑ": 0.57, "hole_masses_by_direction_mₑ": {"in the ab plane": 0.63, "along c": 0.48}, "hole_density_of_states_mass_mₑ": 2.7, "effective_density_of_valence_states_at_300_K_per_cm3": 1.1e+20, "valence_top_at": "zone-boundary point k = (0, 0, 1.5)", "distance_to_the_next_valence_band_eV": 0.0}, "structure": {"cell": {"a": 8.063, "c": 19.621}, "sites": [["Ag", "9d", 0.5, 0, 0.5], ["Y", "9e", 0.5, 0, 0], ["Ti", "3a", 0, 0, 0], ["Se", "6c", 0, 0, 0.2502], ["Se", "18h", 0.1537, 0.8463, 0.0767]], "relaxed_in": "r²SCAN+rVV10", "starting_structure": "a calculated one from the Alexandria database"}, "ground_state": {"method": "r²SCAN+rVV10", "program": "dft", "energy_above_hull_meV_per_atom": 77, "magnetic_order": "none"}, "notes_on_the_results": {"notes": ["Two bands meet at the valence top, to within 5 meV.", "The gap of these bands, 0.71 eV, is well under HSE06's with spin–orbit coupling, 1.26, so their edges may be other states than the real ones, or have other shapes."], "on_the_method": {"known_error": "These bands' gap is far from HSE06's, which our tests don't cover, and a light band's mass can then be off by a factor of two or more."}}, "run_times": {"this_property": ["r²SCAN+rVV10 single point with band energies, 6 runs (15 atoms, 4×4×4 k-mesh): from 7 s (bands at 19 k-points) to 38 s (bands at 320 k-points) on 16 vCPUs (AMD EPYC), summing to 2.6 min.", "BoltzTraP2, band interpolation and Boltzmann transport (15 atoms, 6 bands, 632 irreducible k-points): 10 s on 4 vCPUs (AMD EPYC).", "Together these used 42 vCPU-minutes."]}}